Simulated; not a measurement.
{"formula": "MnSO4", "space_group": "P-1", "property": "effective masses", "method": {"name": "r²SCAN+U without spin–orbit coupling or phonons, as the bare bands' conductivity masses, averaged over each edge's carriers at 300 K", "program": "The DFT code and BoltzTraP2 26.3.1"}, "notes": ["A carrier's mass is the harmonic mean over directions.", "The distance to the next band is the least at one k-point, among the states within 0.1 eV of the edge.", "A density-of-states mass is that of one band with both spins which would hold as many carriers.", "The moments are held in their order, which a real crystal may have lost at 300 K. Another order, even of nearly the same energy, can halve or double a heavy mass.", "These masses can depend strongly on the U, and with the same U two codes differed by a quarter in one of our tests. Real carriers in such a crystal may hop as small polarons, which are left out.", "Coordinates of k are in the reciprocal axes of the conventional cell.", "The remaining notes are on the crystal's structure and ground state.", "In our tests on oxides of divalent Mn or Ni, the gap in r²SCAN with a U was mostly too narrow, by up to 1.8 eV.", "r²SCAN+U can choose the wrong magnetic order, or give one to a crystal that really has none."], "caution": "Some of these results are doubtful; see the notes after them.", "values": {"electron_mass_mₑ": 1.3, "electron_masses_by_direction_mₑ": {"at 11° from b": 0.97, "at 20° from a": 1.6, "at 19° from the normal to the ab plane": 1.8}, "electron_density_of_states_mass_mₑ": 0.79, "effective_density_of_conduction_states_at_300_K_per_cm3": 1.8e+19, "conduction_bottom_at": "Γ", "distance_to_the_next_conduction_band_of_its_spin_eV": 0.7, "distance_to_the_conduction_bottom_of_the_other_spin_eV": 0.47, "hole_mass_mₑ": 3.7, "hole_masses_by_direction_mₑ": {"at 6° from b": 1.5, "at 26° from [1−11]": 9.9, "at 18° from the normal to the ab plane": 20}, "hole_density_of_states_mass_mₑ": 3.1, "effective_density_of_valence_states_at_300_K_per_cm3": 1.3e+20, "valence_top_at": "zone-boundary point k = (0.5, 0.5, 0.5)", "distance_to_the_next_valence_band_of_its_spin_eV": 0.57, "distance_to_the_valence_top_of_the_other_spin_eV": 0.33}, "structure": {"cell": {"a": 4.895, "b": 4.969, "c": 7.617, "alpha": 86.51, "beta": 67.44, "gamma": 68.42}, "sites": [["Mn", "1a", 0, 0, 0], ["Mn", "1h", 0.5, 0.5, 0.5], ["S", "2i", 0.1976, 0.3997, 0.2151], ["O", "2i", -0.0245, 0.3084, 0.3798], ["O", "2i", -0.07, 0.2819, 0.7838], ["O", "2i", 0.2481, 0.256, 0.0372], ["O", "2i", 0.508, 0.3049, 0.2418]], "relaxed_in": "r²SCAN+U (U = 1.7 eV on Mn)", "starting_structure": "a calculated one from the Open Quantum Materials Database"}, "ground_state": {"method": "r²SCAN+U", "program": "dft", "energy_above_hull_meV_per_atom": 85, "magnetic_order": "ferrimagnetic"}, "notes_on_the_results": {"notes": ["The remaining notes are on the crystal's structure and ground state.", "The crystal's relaxation moved far from the starting structure.", "The crystal lies 85 meV per atom above another structure of this formula, a measured one (COD 1538523) in space group Cmcm.", "In rougher runs, whose k-points may differ, another magnetic order lies only 0.2 meV per Mn below the one that is given, and has a gap in r²SCAN+U that is about 0.3 eV wider."], "on_the_method": {"known_error": "We have no test on magnets or on bands as narrow as its holes', whose masses depend strongly on the functional and the U, and whose real carriers often hop as small polarons."}}, "run_times": {"this_property": ["r²SCAN+U single point with band energies, 5 runs (12 atoms, 256 k-points, spin-polarised): from 20 s (bands at 212 k-points) to 58 s (bands at 320 k-points) on 16 vCPUs (Intel Xeon), summing to 2.9 min.", "BoltzTraP2, band interpolation and Boltzmann transport (12 atoms, 4 bands, 656 irreducible k-points): 20 s on 4 vCPUs (Intel Xeon).", "Together these used 47 vCPU-minutes."]}}